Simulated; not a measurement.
{"formula": "W3Fe3N", "space_group": "Fd-3m", "property": "dilute substitutional solute", "of": {"solute": "Nb"}, "method": {"name": "r²SCAN supercell, relaxed in a fixed cell and corrected for its strain", "program": "dft", "known_error": "In pure non-magnetic metals, plain r²SCAN missed 22 measured heats of solution by 0.13 eV on average and up to 0.5, 32 changes of volume by 0.6 Å³ and up to 3.8, with transition metals' the worst, and 18 bindings with a vacancy by 0.07 eV and up to 0.2, and all three heats at saturation were 0.3 to 0.7 eV too high; no compound was checked; no magnet was checked in this functional."}, "notes": ["One atom of Nb took the place of one of W or Fe or N in a ferromagnetic supercell of 112 atoms that repeats every 11.1 Å, and the atoms were relaxed in the fixed cell. Each of four unlike sites was calculated.", "An element's sites are numbered in the order in which the structure lists them.", "The values leave out spin–orbit coupling.", "The remaining notes are on the crystal's structure and ground state.", "r²SCAN can give a metal moments that are too large, or that the real one lacks, and can choose the wrong order.", "r²SCAN puts the magnetic metals Cr, Fe and Co too low in energy beside many of their compounds, so this crystal's energy above the hull may be too high."], "caution": "Some of these results are doubtful; see the notes after them.", "structure": {"origin_choice": 2, "cell": {"a": 11.128}, "sites": [["W", "48f", 0.4282, 0.125, 0.125], ["Fe", "16c", 0, 0, 0], ["Fe", "32e", 0.2069, 0.2069, 0.2069], ["N", "16d", 0.5, 0.5, 0.5]], "relaxed_in": "r²SCAN", "starting_structure": "a calculated one from the Materials Project"}, "values": {"replaces": "W", "heat_of_solution_from_its_element_eV": -0.99, "chemical_potential_of_the_replaced_atom_for_that_heat_from_its_element_eV": 0.0, "heat_of_solution_at_saturation_eV": 0.71, "change_of_volume_Å3_per_solute_atom": 2.0}, "ground_state": {"method": "r²SCAN", "program": "dft", "energy_above_hull_meV_per_atom": 92, "magnetic_order": "ferromagnetic"}, "notes_on_the_results": {"notes": ["Its heat of solution on W is −0.99 eV, counted from bcc Nb (space group Im-3m), so dissolving it gives off heat. By these energies the host lies above a mixture of other phases, and so can't grow in equilibrium. The conditions that those would set stand in for its growth, with a chemical potential, counted from the element at 0 K, of 0.00 eV for W. Those conditions are richer in its gas than 1 bar at 1000 K, so that limit isn't kept here. The heat would be 0.72 eV on Fe1, 0.86 eV on Fe2 and 5.25 eV on N. At saturation the heat on W is 0.71 eV, with chemical potentials, counted from the elements at 0 K, of −1.70 eV for Nb and 0.00 eV for W, in equilibrium with elemental W, solid WN from OQMD and solid NbN from the Materials Project. That heat depends on how stable solid WN really is, for which only a predicted structure was used. The higher the heat at saturation, the less dissolves. The host lies 92 meV per atom above its competing phases of other formulas, and is taken as level with them for the chemical potentials, which is a convention: setting them by the host and some of those phases could move a heat by many times that much.", "With the Nb on W, relaxing moves the nearest atoms: 2 N by 0.04 Å outwards. The Nb ends 0.03 Å off the site, and as nearest neighbours has 2 N at 2.15 Å. By the cell's stress and the host's bulk modulus, each atom of Nb would swell the crystal by 2.0 Å³, or 16% of a mean atom's volume. The Nb has next to no moment. It changes the crystal's net moment by −0.61 μB.", "On Fe1 the Nb would change the volume by +7.2 Å³, has a moment of 0.30 μB against the host's, and has 6 Fe at 2.48 Å and 6 W at 2.85 Å. On Fe2 it would change the volume by +6.4 Å³, has a moment of 0.25 μB against the host's, and has 6 Fe at 2.45 to 2.57 Å and 6 W at 2.78 to 2.85 Å. On N it would change the volume by +12.5 Å³, ends 1.80 Å off the site, has a moment of 0.14 μB along the host's, and has 6 W at 2.47 to 2.69 Å and 3 N at 2.64 Å.", "No site between the atoms was calculated. Each cell was relaxed again after the Nb had been pushed 0.3 Å off its place, so that no symmetry could hold it. That lowered the cell's energy by 1.00 eV for the lone Nb on N, and the results above are for that form. A lower form may still have been missed. Zero-point motion and the entropy of vibrations are left out."]}, "run_times": {"this_property": ["Choice of a supercell, 2 runs: 1 to 2 s each on 16 vCPUs.", "r²SCAN single point (28 atoms, 432 k-points, spin-polarised): 1.8 min on 4 vCPUs (Intel Xeon Platinum 8488C).", "r²SCAN single point, 16 runs (spin-polarised): from 13 s (28 atoms, 432 k-points) to 11 min (112 atoms, 3×3×3 k-mesh) on 16 vCPUs, summing to 53 min.", "r²SCAN single point (112 atoms, 108 k-points, spin-polarised): 20 min on 32 vCPUs (Intel Xeon).", "r²SCAN relaxation in a fixed cell, 13 runs (112 atoms, 3×3×3 k-mesh, spin-polarised): from 2.9 min (4 steps) to 38 min (16 steps) on 16 vCPUs, summing to 2.7 h.", "Together these used 68 vCPU-hours.", "Its runs, timed or not, include those on the perfect crystal, but not any shared ones behind its elements' energies and its competing phases."]}}